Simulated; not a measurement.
{"film": "amorphous InGaZnO₄ of low density (5.53 g/cm³)", "defect": "one added H", "method": "Plane-wave PAW DFT in VASP 6.6.1, with the potentials In_d, Ga_d_GW, Zn, O and H, at 450 eV, in a periodic amorphous cell of about 72 metal atoms, made self-consistent at the one k-point (¼, ¼, ¼). Each run begins with a rough one in PBEsol, which in a charged cell gives a BRMIX warning, as it starts from neutral atoms. Every run is a single point at a structure that r²SCAN relaxed in our DFT code, in a cell that a learned potential had quenched. A defect's structure is a minimum from a search about one site. It needn't be the lowest there, nor its charge the stable one. The cell has one defect for about 100 O, and a uniform background cancels any charge. Its O are matched to the perfect film's by the least movement, which also names any vacant site, and a distance from the defect is from the nearest of that site and its H. r²SCAN and LAK are meta-GGAs, and HSE06 is a screened hybrid. A quadrupole coupling, as NMR sees it, is C_Q = eQV_zz/h, where V_zz is the largest principal value in size of the electric field gradient at the nucleus, with the atoms at rest and no spin. η is that tensor's asymmetry, from 0 to 1, and near 1 the sign of C_Q means little. Q is 2.85783 for ²H, −25.58 for ¹⁷O, 772 for ¹¹⁵In, 107 for ⁷¹Ga and 122 for ⁶⁷Zn, in mb (Pyykkö, Mol. Phys. 116, 1328, 2018), the last good to 8%. The cores are frozen, so their polarisation is left out. The atoms described are any H, any hydroxyl's O, the nearest metal to any H on metal and, where electrons are trapped, the nearby metal or pair of metals whose spheres gain most s electrons in r²SCAN. Beside an H, those must also match the metals that hold the electrons in our DFT code. If that leaves no O or no metal, the most changed one is added, which is that within 4 Å whose 1s level the defect moves most, up or down. In, Ga and Zn count as bonded to O within 2.65, 2.35 and 2.5 Å, and to H within 2.45, 2.2 and 2.25, and H to O within 1.3.", "film's_making": "The film is modelled by 8 cubic, periodic and stoichiometric cells of 168 atoms, with no surface and no hydrogen of their own. A learned potential cooled each from a melt, at 10 K/ps from 1,900 to 700 K, in a swollen box that it then released, which left it less dense, with wider voids. r²SCAN relaxed the cells to zero pressure, though a cube keeps a shear stress of about 1 GPa, and aged them: it put a vacancy (neutral, and +2) or a proton at each O, or a hydride beside each metal atom, relaxed, undid that and relaxed again, and kept any form that was over 0.04 eV lower with no O–O or metal–metal bond. A wider search can still find lower ones. A sputtered or ALD film isn't made so, and its structure may differ.", "known_errors": "Against PySCF's r²SCAN with all electrons in 11 small molecules, the gradients at In, Ga and Zn were on average 10 to 12% too small with the usual potentials, and 2 to 4% with semicore ones, which free the next s and p shells. With either they were about 4% too small at O, and 3% too large at H. In four cells of amorphous InGaZnO₄, semicore potentials raised In's by 10%, Ga's by 9% and Zn's by 4%. No value here is corrected for that. In five defects' cells with the usual potentials, a cutoff of 600 eV or four k-points moved an element's in r²SCAN by under 1% on average. No larger cell was tried, and no second code has repeated a film.", "lab_check": "Against seven measured couplings of Zn, Ga and O in crystalline oxides and hydroxides, r²SCAN's median miss was 20%, which misses our bar of 15%, LAK's 20% and HSE06's 18%. r²SCAN's were 20 to 26% too small at three Ga, 43% at the one Zn, and up to 17% too large at three O. With semicore potentials, which we tried afterwards, its median miss was 18%. We found none at In or H, or in a film.", "series": "Quadrupole couplings: added H atoms in amorphous InGaZnO₄ of low density (5.53 g/cm³)", "cell": {"name": "cell 6, site 106, from a later search", "atoms_with_no_defect": "In24 Ga24 Zn24 O96", "side_Å": 13.27, "film's_density_g/cm³": 5.53}, "charge": "+1", "hydrogen_is": "a hydroxyl", "atoms_within_4_Å_of_the_defect_or_described_below,_by_their_numbers_in_this_cell,_xyz_in_Å": "H 168: 0.00 0.00 0.00; O 98: -0.84 0.40 0.26; O 155: 1.32 -2.07 -0.60; O 144: 0.62 -0.59 2.54; In 9: -2.44 -1.05 0.54; In 2: -0.83 1.11 2.40; O 115: 1.86 0.89 -1.95; In 0: 1.70 -1.96 1.49; Ga 36: -0.11 -2.82 -1.50; O 88: 3.15 -0.48 0.40; Ga 42: 3.01 1.16 -0.46; O 103: -1.76 -2.69 -0.71; In 1: 0.25 2.19 -2.50; O 157: -0.59 -1.76 -2.93; O 106: -2.56 -0.08 2.45; O 122: -3.35 -0.43 -1.23; O 135: -0.52 3.10 1.81; O 96: 2.55 2.63 0.51; O 138: -0.09 3.57 -1.04; Ga 30: 3.20 -1.86 -0.85", "about_this_form": ["The film doesn't go back once this defect is undone, so its changes include a lasting rearrangement."], "nuclei": [{"nucleus": "²H of atom 168", "is": "a hydroxyl's H", "neighbours_(and_how_many_O_each_metal_has)": "nearest O at 0.967 and 2.52 Å; its O has In at 2.18 Å (6 O), In at 2.25 Å (6 O)", "C_Q_MHz": {"r²SCAN": 0.303, "LAK": 0.304, "HSE06": 0.304}, "η": {"r²SCAN": 0.02, "LAK": 0.02, "HSE06": 0.02}}, {"nucleus": "¹⁷O of atom 98", "is": "a hydroxyl's O", "neighbours_(and_how_many_O_each_metal_has)": "In at 2.18 Å (6 O), In at 2.25 Å (6 O); H at 0.967 Å", "from_the_defect_Å": 0.97, "in_the_perfect_film": "Ga at 1.90 Å (5 O), In at 2.06 Å (5 O), In at 2.18 Å (6 O)", "moved_from_there_Å": 2.31, "in_the_perfect_film_in_r²SCAN": {"C_Q_MHz": 5.64, "η": 0.18}, "C_Q_MHz": {"r²SCAN": -6.87, "LAK": -7.08, "HSE06": -6.91}, "η": {"r²SCAN": 0.46, "LAK": 0.4, "HSE06": 0.47}}, {"nucleus": "⁷¹Ga of atom 36", "is": "the most changed metal within 4 Å", "neighbours": "O at 1.84, 1.84, 1.84 and 1.85 Å; nearest metal Zn at 2.98 Å", "from_the_defect_Å": 3.2, "in_the_perfect_film": "O at 1.89, 1.90, 1.91, 2.00 and 2.01 Å; nearest metal Zn at 2.90 Å", "moved_from_there_Å": 0.09, "in_the_perfect_film_in_r²SCAN": {"C_Q_MHz": -7.7, "η": 0.88}, "C_Q_MHz": {"r²SCAN": 13.5, "LAK": 13.4, "HSE06": 13.9}, "η": {"r²SCAN": 0.92, "LAK": 0.91, "HSE06": 0.93}}], "other_atoms_within_4_Å": {"columns": "the atom (and its neighbours), its distance from the defect in Å, C_Q in MHz in the perfect film in r²SCAN, the same here in r²SCAN, LAK and HSE06, and η here in r²SCAN", "rows": ["O 155 (InGa2, was InGa2Zn) 2.52 4.48 6.14 5.78 6.32 0.25", "O 144 (In2Ga) 2.68 4.95 4.86 4.37 5.19 0.59", "In 9 (6 O) 2.71 226 -201 -199 -211 0.97", "In 2 (6 O, was 5 O) 2.77 221 -196 -194 -204 0.62", "O 115 (InGa2) 2.84 5.37 5.22 4.85 5.43 0.37", "In 0 (5 O) 3.00 -249 272 268 286 0.27", "O 88 (InGa2) 3.21 6.07 5.19 4.85 5.36 0.50", "Ga 42 (4 O) 3.26 13.8 17.3 17.3 18.0 0.62", "O 103 (In2GaZn) 3.30 -3.04 -3.31 3.13 -3.47 0.98", "In 1 (5 O) 3.33 -227 -220 -217 -234 0.68", "O 157 (Ga2Zn) 3.47 4.93 5.56 5.09 5.78 0.47", "O 106 (In2Ga) 3.54 5.00 4.18 3.90 4.31 0.47", "O 122 (In2Zn2) 3.59 -3.16 -1.89 -1.66 -2.12 0.28", "O 135 (In2Ga) 3.63 5.11 4.97 4.58 5.26 0.36", "O 96 (InGa2) 3.70 5.50 5.35 4.83 5.63 0.76", "O 138 (In2Zn) 3.71 5.37 5.42 4.92 5.66 0.18", "Ga 30 (4 O) 3.80 17.8 14.4 14.5 15.2 0.12"]}, "run_times": ["r²SCAN ground state, with core levels and field gradients, in VASP, 2 runs (168 to 169 atoms): 674 to 847 s each on 16 vCPUs (AMD EPYC, Intel Xeon).", "LAK ground state, with core levels and field gradients, in VASP (169 atoms): 705 s on 16 vCPUs (Intel Xeon).", "HSE06 ground state, with core levels and field gradients, in VASP (169 atoms): 2,978 s on 16 vCPUs (Intel Xeon)."]}